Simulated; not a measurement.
{"formula": "Mg8Zn2Sn", "space_group": "C2/m", "property": "Bader charges", "method": {"name": "r²SCAN, with Bader's analysis of the density", "program": "our DFT code", "known_error": "In our tests on over 100 crystals, our DFT code's and VASP's mean charges of an element differed by 0.01 e in the median, and by about 0.3 e at most, in perchlorates, where our DFT code's match a calculation with all the electrons."}, "notes": ["Sites are numbered by element in the order of the structure's list, and are given only where an element's atoms differ by 0.05 e or more.", "A Bader charge is not an oxidation state: in a salt it's usually smaller, and in an alloy it also counts how the atoms share the space.", "Our own script averages the atoms' charges, and gives any maximum of the density on a bond between two like atoms of a non-metal or metalloid to those atoms.", "Electrons between the atoms, as in an electride, count as an atom's unless the density has a maximum there.", "The values leave out spin–orbit coupling."], "structure": {"cell": {"a": 15.866, "b": 4.542, "c": 6.979, "beta": 113.72}, "sites": [["Mg", "4i", 0.1004, 0, 0.4681], ["Mg", "4i", 0.1767, 0, 0.9353], ["Mg", "4i", 0.3147, 0, 0.7251], ["Mg", "4i", 0.4709, 0, 0.251], ["Zn", "4i", 0.3128, 0, 0.3259], ["Sn", "2a", 0, 0, 0]], "relaxed_in": "r²SCAN", "starting_structure": "a calculated one from the Alexandria database"}, "values": {"mean_charges_e": {"Mg": 1.3, "Zn": -3.64, "Sn": -3.15}, "charges_of_unlike_sites_e": {"Mg1": 1.19, "Mg2": 1.39, "Mg3": 1.35, "Mg4": 1.29}, "mean_basin_volumes_Å3": {"Mg": 9.4, "Zn": 49.7, "Sn": 55.6}}, "ground_state": {"method": "r²SCAN", "program": "our DFT code", "energy_above_hull_meV_per_atom": 55, "magnetic_order": "none"}, "run_times": {"this_property": ["Our DFT code, r²SCAN single point with Bader charges (11 atoms, 384 k-points): 15 s on 16 vCPUs (AMD EPYC)."]}}